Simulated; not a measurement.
{"property": "core-level binding energies and their shifts (XPS)", "surface": "bare NiSi(010), in the setting Pnma, whose b is the shortest axis", "species": "HfCl4 (hafnium tetrachloride), adsorbed whole. Its Hf is bonded to 2 Ni and 1 Si of the surface; 2 of its Cl are each bonded to 1 Ni of the surface; 1 of its Cl is bonded to 1 Si of the surface.", "structure_from": "r²SCAN+rVV10 in our DFT code relaxed it, after a search with a learned potential. It's a structure in which the adsorbate stays whole, but probably not the lowest.", "series": ["Core levels after adsorption of compounds of Hf on bare NiSi(010), in the setting Pnma, whose b is the shortest axis, changing the ligands", "Core levels after adsorption of the compounds MCl4 on bare NiSi(010), in the setting Pnma, whose b is the shortest axis, changing the central atom M", "Core levels after adsorption of HfCl4 on bare silicides and aluminides, changing the compound"], "slab": "The slab was cut from the bulk crystal, with 5 atomic layers. The lowest 2 are held at the bulk's places. Here its cell has 40 Ni, 40 Si, Hf and 4 Cl in all, on 1.13 nm², which makes 0.89 of the added species per nm². This five-layer slab takes a (1×2) distortion of up to 0.5 Å, which is calculated and not a measured one, and an adsorbate can change it. The clean face is metastable, as a rearranged form of a slab of 80 atoms lies about 0.1 eV lower in r²SCAN+rVV10.", "definition": "A binding energy is the energy that takes one electron out of that atom's core shell, with the other electrons relaxed and the nuclei held, as in the main line of an X-ray photoelectron spectrum (XPS). It counts from the Fermi level. For a shift from a gas, the clean face's work function is added. A shift is this line less the other, so that a positive one is a higher binding energy. Its initial-state part is the change in the depth of the shell's Kohn–Sham level without a hole, and its final-state part is the rest, which is negative where the hole is better screened. Satellites, multiplets and vibrations are left out.", "method": "Plane-wave PAW DFT in VASP 6.6.1, in r²SCAN, RPBE and PBEsol, all on that one structure, with a cutoff of 450 eV, real-space projectors, Gaussian smearing of 0.15 eV, a shifted 3×3 mesh, and the Coulomb kernel cut off across the vacuum. The PAW files are Ni, Si_GW, Hf_sv_GW and Cl_GW. Each energy is the difference of two self-consistent total energies, with and without the hole (ΔSCF). The hole is spherical and has no spin, and the rest of the core is frozen. The runs have no spin. The electron goes to the Fermi level. Our own classical correction, for a charge and its mirror image with the calculated dipole, takes out the repulsion of the hole's periodic images. Charges are Bader's, from critic2, and count the hole's own. They're only a rough guide to a shift, since a hole makes its atom's basin swell, and the border between two atoms of one element moves easily. So a species' gain of Bader electrons overstates what the hole draws from the slab, most of all where its atom is bonded to the surface. A bond here is a distance within about 0.4 Å of the sum of two covalent radii.", "scale": "The calculation gives only differences, so each functional is made to match one measured line of each element, which no shift depends on: Hf 4f7/2 at 14.2 eV from the Fermi level in hafnium (as given by the X-Ray Data Booklet); Cl 2p3/2 at 207.39 eV in HCl gas (as given by Beach, 1985); Ni 2p3/2 at 852.8 eV from the Fermi level in NiAl (as given by Hsu et al., 1988); Si 2p3/2 at 107.1 eV in SiH4 gas (our estimate from the 107.3 eV that Ozaki et al., 2016 give for Si 2p, which we take for the doublet's centre).", "known_errors": "Our lab check was on faces of metals, clean and with atoms or small molecules. r²SCAN missed 19 measured shifts of the substrate's own top atoms by 0.07 eV on average, or 20% of their mean size (RPBE by 0.06 eV and PBEsol by 0.06 eV), and by 0.1 at most, and had the right sign in 15 of the 15 of 0.2 eV or more. It missed 34 binding energies by 0.20 eV on average, or 0.05% (RPBE by 0.26 eV and PBEsol by 0.27 eV), and by 0.7 at most. In a change of those from one species or surface to another it missed by 0.29 eV, or 23% of the changes' mean size. That met our own marks. It had no case like this one, with such a species on this sort of substrate, so these values' errors may be larger. A transition metal's own line in a compound is less sure: r²SCAN missed 6 measured shifts of Ti, Cr, Fe and Co between gases by 0.45 eV on average, or 18% (HSE06 by 0.30 eV). The scale of Hf and Ni is set in a metallic crystal, and carries over to other materials less well. On such scales r²SCAN's binding energies of gases were off from measurements by -0.1 to +0.1 eV for Sn, -1.2 to -0.3 eV for Ti, -1.1 to -0.3 eV for Cr, +0.3 to +0.4 eV for Fe and +0.2 to +0.9 eV for Co (at most 0.3%), and no other element was tested. A distance between such a line and another element's has that error too, and shifts between like compounds should be surer. On the molecules by which we chose the PAW files, r²SCAN's shifts differed on average from those of all-electron PySCF, whose whole core relaxes, by 0.04 eV for Hf (2%; 3 molecules; 0.25 eV in the final-state part alone), 0.09 eV for Cl (3%; 7 molecules; 0.03 eV in the final-state part alone), 0.08 eV for Ni (8%; 3 molecules; 0.23 eV in the final-state part alone) and 0.18 eV for Si (7%; 6 molecules; 0.11 eV in the final-state part alone). In tests on Al, Cu or Ru, a line moved by 0.02 eV on average and 0.07 at most with the holes twice as far apart, at the same coverage (6 holes, in PBEsol); by 0.01 eV on average and 0.02 at most with a finer k-mesh (6 holes, in PBEsol); by 0.04 eV on average and 0.14 at most with a cutoff of 600 eV and exact projectors (6 holes, in r²SCAN). At the top of a tall species the holes' distance moved one by 0.11 eV. No thicker slab of a metal was tested. No shift of a surface species from a free molecule was checked against measurements, and such a one also has the error of the face's vacuum level. The lines are for this coverage, and include the field of the species in the other cells. In three PBEsol tests outside metals, a quarter of the coverage moved a line by 0.14 to 0.37 eV, or 14 to 27% of the species' change to the vacuum level. A line also depends on its structure: bonds 0.02 Å shorter moved one molecule's Hf 4f by 0.22 eV.", "substrate": {"about": "Its own lines are of a hole in a supercell of 96 atoms of the bulk crystal, at the slab's calculated lattice. The scales' crystals have lattices of their own, so even a pure metal's line can differ a little from the one that sets its scale.", "binding_energy_eV": {"Ni 2p3/2": {"r²SCAN": 853.74, "RPBE": 853.68, "PBEsol": 853.66}, "Si 2p3/2": {"r²SCAN": 99.57, "RPBE": 99.68, "PBEsol": 99.77}}, "clean_face's_work_function_eV": {"r²SCAN": 4.72, "RPBE": 4.54, "PBEsol": 4.73}, "work_function_with_the_species_in_r²SCAN_eV": 4.89}, "lines": [{"line": "Hf 4f7/2", "atom": "Hf1", "which_is": "Hf in HfCl4, bonded to 4 Cl, and to 2 Ni and Si of the surface", "atoms_like_it_with_itself": 1, "bond_lengths_ang": {"Cl": [2.33, 2.44, 2.46, 2.61], "surface Ni": [2.43, 3.07], "surface Si": [3.08]}, "height_over_the_clean_face's_outermost_heavy_atom_ang": 2.2, "binding_energy_eV": {"r²SCAN": 16.3, "RPBE": 16.12, "PBEsol": 16.03}, "shifts": [{"from": "free HfCl4's Hf bonded to 4 Cl", "eV": {"r²SCAN": -3.25, "RPBE": -3.26, "PBEsol": -3.13}, "initial-state_part_in_r²SCAN_eV": -0.37, "final-state_part_in_r²SCAN_eV": -2.88}], "in_r²SCAN": {"bader_charge_without_and_with_the_hole_e": [2.11, 1.8], "species'_gain_of_bader_electrons_with_the_hole": 1.08, "correction_for_the_hole's_images_already_included_eV": 0.0}}, {"line": "Cl 2p3/2", "atom": "Cl2", "which_is": "Cl in HfCl4, bonded to Hf, and to Si of the surface", "atoms_like_it_with_itself": 1, "bond_lengths_ang": {"Hf": [2.61], "surface Si": [2.25]}, "height_over_the_clean_face's_outermost_heavy_atom_ang": 2.0, "binding_energy_eV": {"r²SCAN": 199.46, "RPBE": 199.43, "PBEsol": 199.46}, "shifts": [{"from": "free HfCl4's Cl bonded to Hf", "eV": {"r²SCAN": -1.94, "RPBE": -2.06, "PBEsol": -1.95}, "initial-state_part_in_r²SCAN_eV": 0.52, "final-state_part_in_r²SCAN_eV": -2.46}], "in_r²SCAN": {"bader_charge_without_and_with_the_hole_e": [-0.73, -0.08], "species'_gain_of_bader_electrons_with_the_hole": 0.48, "correction_for_the_hole's_images_already_included_eV": -0.02}}, {"line": "Cl 2p3/2", "atom": "Cl3", "which_is": "Cl in HfCl4, bonded to Hf, and to Ni of the surface", "atoms_like_it_with_itself": 2, "bond_lengths_ang": {"Hf": [2.46], "surface Ni": [2.34]}, "height_over_the_clean_face's_outermost_heavy_atom_ang": 2.6, "binding_energy_eV": {"r²SCAN": 198.96, "RPBE": 198.97, "PBEsol": 198.99}, "shifts": [{"from": "free HfCl4's Cl bonded to Hf", "eV": {"r²SCAN": -2.45, "RPBE": -2.51, "PBEsol": -2.41}, "initial-state_part_in_r²SCAN_eV": -0.16, "final-state_part_in_r²SCAN_eV": -2.29}], "in_r²SCAN": {"bader_charge_without_and_with_the_hole_e": [-0.61, -0.02], "species'_gain_of_bader_electrons_with_the_hole": 0.57, "correction_for_the_hole's_images_already_included_eV": -0.03}}, {"line": "Cl 2p3/2", "atom": "Cl4", "which_is": "Cl in HfCl4, bonded to Hf", "atoms_like_it_with_itself": 1, "bond_lengths_ang": {"Hf": [2.33]}, "height_over_the_clean_face's_outermost_heavy_atom_ang": 3.4, "binding_energy_eV": {"r²SCAN": 198.79, "RPBE": 198.82, "PBEsol": 198.82}, "shifts": [{"from": "free HfCl4's Cl bonded to Hf", "eV": {"r²SCAN": -2.61, "RPBE": -2.67, "PBEsol": -2.58}, "initial-state_part_in_r²SCAN_eV": -0.62, "final-state_part_in_r²SCAN_eV": -1.99}], "in_r²SCAN": {"bader_charge_without_and_with_the_hole_e": [-0.61, 0.04], "species'_gain_of_bader_electrons_with_the_hole": 0.59, "correction_for_the_hole's_images_already_included_eV": -0.08}}, {"line": "Ni 2p3/2", "atom": "Ni5", "which_is": "surface Ni bonded to 4 Si, and to Cl and Hf of the species", "atoms_like_it_with_itself": 1, "bond_lengths_ang": {"Si": [2.25, 2.34, 2.34, 2.35], "species Cl": [2.34], "species Hf": [3.07]}, "height_over_the_clean_face's_outermost_heavy_atom_ang": 0.3, "binding_energy_eV": {"r²SCAN": 853.01, "RPBE": 852.96, "PBEsol": 852.96}, "shifts": [{"from": "the substrate's own line", "eV": {"r²SCAN": -0.73, "RPBE": -0.72, "PBEsol": -0.7}, "initial-state_part_in_r²SCAN_eV": -0.74, "final-state_part_in_r²SCAN_eV": 0.01}], "in_r²SCAN": {"bader_charge_without_and_with_the_hole_e": [-0.33, 0.04], "correction_for_the_hole's_images_already_included_eV": 0.0}}, {"line": "Si 2p3/2", "atom": "Si6", "which_is": "surface Si bonded to 4 Ni and Si, and to Cl and Hf of the species", "atoms_like_it_with_itself": 1, "bond_lengths_ang": {"Ni": [2.32, 2.34, 2.38, 2.44], "Si": [2.5], "species Cl": [2.25], "species Hf": [3.08]}, "height_over_the_clean_face's_outermost_heavy_atom_ang": -0.1, "binding_energy_eV": {"r²SCAN": 100.23, "RPBE": 100.27, "PBEsol": 100.37}, "shifts": [{"from": "the substrate's own line", "eV": {"r²SCAN": 0.66, "RPBE": 0.59, "PBEsol": 0.6}, "initial-state_part_in_r²SCAN_eV": 0.6, "final-state_part_in_r²SCAN_eV": 0.06}], "in_r²SCAN": {"bader_charge_without_and_with_the_hole_e": [0.66, -0.07], "correction_for_the_hole's_images_already_included_eV": 0.0}}, {"line": "Ni 2p3/2", "atom": "Ni7", "which_is": "surface Ni bonded to 4 Si, and to Cl of the species", "atoms_like_it_with_itself": 1, "bond_lengths_ang": {"Si": [2.28, 2.29, 2.34, 2.35], "species Cl": [2.39]}, "height_over_the_clean_face's_outermost_heavy_atom_ang": 0.3, "binding_energy_eV": {"r²SCAN": 852.9, "RPBE": 852.86, "PBEsol": 852.87}, "shifts": [{"from": "the substrate's own line", "eV": {"r²SCAN": -0.84, "RPBE": -0.82, "PBEsol": -0.79}, "initial-state_part_in_r²SCAN_eV": -0.79, "final-state_part_in_r²SCAN_eV": -0.05}], "in_r²SCAN": {"bader_charge_without_and_with_the_hole_e": [-0.3, 0.07], "correction_for_the_hole's_images_already_included_eV": 0.0}}, {"line": "Ni 2p3/2", "atom": "Ni8", "which_is": "surface Ni bonded to 5 Si, and to Hf of the species", "atoms_like_it_with_itself": 1, "bond_lengths_ang": {"Si": [2.29, 2.34, 2.34, 2.44, 2.56], "species Hf": [2.43]}, "height_over_the_clean_face's_outermost_heavy_atom_ang": -0.2, "binding_energy_eV": {"r²SCAN": 853.87, "RPBE": 853.78, "PBEsol": 853.76}, "shifts": [{"from": "the substrate's own line", "eV": {"r²SCAN": 0.13, "RPBE": 0.11, "PBEsol": 0.1}, "initial-state_part_in_r²SCAN_eV": 0.11, "final-state_part_in_r²SCAN_eV": 0.02}], "in_r²SCAN": {"bader_charge_without_and_with_the_hole_e": [-0.65, -0.29], "correction_for_the_hole's_images_already_included_eV": 0.0}}], "agreement_of_the_functionals": {"shifts_whose_sign_they_agree_on": 7, "shifts_whose_sign_they_disagree_on": 0, "other_shifts_within_0.1_eV_of_zero_in_one_or_more": 1, "their_mean_span": "0.08 eV, or 5% of the shifts' mean size"}, "clean_face's_top_atoms'_binding_energies_in_r²SCAN_eV": ["Si bonded to 4 Ni and Si, 0.0 Å deep: 98.99", "Ni bonded to 4 Si, 0.0 Å deep: 852.90", "Si bonded to 5 Ni, 0.0 Å deep: 99.49", "Ni bonded to 5 Si, 0.1 Å deep: 852.82", "Ni bonded to 6 Si, 1.4 Å deep: 853.49", "Si bonded to 6 Ni and Si, 1.7 Å deep: 99.35", "Ni bonded to 6 Si, 2.0 Å deep: 853.55"], "structure": {"about": "In Å, with z along the outward normal. The atoms with lines are numbered, and the rest of the species and the slab's nearest atoms follow.", "cell_ang": [[10.179, 0.0, 0.0], [0.0, 11.095, 0.0], [0.0, 0.0, 21.0]], "atoms": ["Hf1 0.00 0.00 0.00", "Cl2 -0.28 2.59 -0.22", "Cl3 -2.41 0.23 0.42", "Cl4 0.18 -1.99 1.20", "Ni5 -2.39 0.18 -1.92", "Si6 -0.85 1.90 -2.28", "Ni7 2.56 0.30 -1.96", "Ni8 0.10 -0.35 -2.40", "Cl 2.31 0.67 0.39", "Si -1.61 -0.53 -3.91", "Si 3.51 -0.52 -3.86", "Si 4.26 1.77 -2.43", "Ni -2.37 3.03 -3.61", "Si 1.21 1.33 -3.59", "Si -3.30 -1.95 -2.29", "Si 1.84 -1.90 -2.31", "Si -3.75 1.24 -3.51", "Ni 0.17 3.55 -3.66", "Ni 0.17 -1.98 -4.27", "Si -0.69 -2.78 -2.29", "Ni -4.98 -0.33 -2.36", "Ni 0.07 0.28 -5.38", "Ni 2.72 3.02 -3.62", "Si -0.78 2.45 -5.45", "Si 1.74 4.67 -2.25", "Ni 2.64 0.93 -5.46"]}, "run_times": ["the ground state of a slab in VASP, in PBEsol and then RPBE and then r²SCAN (85 atoms): 1,477 s on 16 vCPUs (AMD EPYC).", "a core hole of a slab in VASP, in PBEsol and then RPBE and then r²SCAN, 8 runs (85 atoms): 1,420 to 3,039 s each on 16 vCPUs (AMD EPYC, Intel Xeon)."]}